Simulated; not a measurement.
{"pair": "Te–Ir", "atomic_numbers": [52, 77], "series": ["Short-range repulsion between Te and another atom", "Short-range repulsion between Ir and another atom"], "about": "The energy of two neutral atoms as they're pushed together, over that of the separate atoms in the same method. It sets how an ion scatters and slows in plasma etching, sputtering and implantation. Each value is that of the lowest electronic state found with the nuclei at rest. A real collision can be too fast to stay in that state, and can eject electrons, and in a solid the neighbours change the last few eV.", "method": "All-electron calculations in PySCF, spin-unrestricted, with scalar relativity (spin-free X2C), Gaussian nuclei, density fitting and no spin–orbit coupling. The basis is Dyall's uncontracted all-electron triple-zeta one, to which we added even-tempered diffuse functions, and d and f functions in its gaps. It has no counterpoise correction. Of the functionals, r²SCAN is the main one, and only ωB97M-V has a term for dispersion.", "search": "At each distance r²SCAN searched the spins and the numbers of filled σ, π, δ and φ orbitals, in the like double-zeta basis, with real orbitals and the symmetry C2v. It moved one electron at a time, tried the neighbouring distances' configurations and orbitals, and tried opposite spins on the two atoms. The other methods ranked up to twelve of its configurations within 2 eV of its lowest, in that basis. Its own lowest few and each of theirs were then run in the triple-zeta basis, where each method gives its lowest. They all start from r²SCAN's orbitals, so they can miss a state that it puts higher or lacks, as where Hartree–Fock would part the two spins further, or slide into another of the same symmetry. No solution's stability was tested, so one may be a saddle point, and too high. For each free atom, up to eight within 2 eV were run in every method. A d-block atom was also run from every high-spin filling of its s and d orbitals, and of their hybrids. Under about 100 eV, Hartree–Fock then made a like search of its own for the pair, and gives the lower of its two results. MP2 and CCSD(T) weren't run on that search's states.", "formulas": "ZBL, Kr–C and Molière aren't calculations of this pair. They're the general screened Coulomb formulas that simulators of sputtering and implantation use, with the last two on Firsov's screening length, as in SDTrimSP's manual (Mutzke et al., report IPP 2019-02).", "numerical_checks": "A sample of 89 pairs was searched again, about twice as widely. Atoms with open d shells are the hardest to search, and there is one such atom in 39 of those pairs, and two in 14. Of the sample's 1845 distances, the second search was over 0.05 eV lower at 5 (at worst by 0.08 eV, for Mg–La at 2.2 Å, or 4% of its energy of 2.11 eV), and the first at 4 (at worst by 0.12 eV, for Br–Zr at 2 Å, or 7.1% of its energy of -1.67 eV). At 24 test geometries of 12 pairs, a much finer grid, exact integrals on the same density, and dropping fewer nearly dependent functions each moved r²SCAN's repulsion by at most 0.004 eV, and at most 0.7%.", "lab_check": "This sort of pair hasn't been checked against measurements, which we have only for pairs of noble gases. Pairs of noble gases missed our check against 26 curves of 14 pairs, which were fitted to the scattering of fast beams between 1954 and 1974, and mostly come from one review (Leonas, Sov. Phys. Usp. 15, 266 (1973)). At the middles of those curves, from 0.4 to 78 eV, r²SCAN's closest approach is off by a mean 5.4% (the mark was 5%, the signed mean is +3.7% and the worst 13%), CCSD(T)'s by 5.4% and the ZBL formula's by 9.7%. In its changes between pairs, of a mean 0.61 Å, r²SCAN is off by 21% (the mark was a third), with the right sign in 219 of the 222 over 0.1 Å.", "doubts": ["All the methods lack spin–orbit coupling, which is strong in Ir. In rough tests of six pairs with W, Pt, Pb or Bi (smeared r²SCAN without spin, in the double-zeta basis), it raised the repulsion by 8 to 48% at 2 to 5 eV, and moved it by up to 5% near 35 eV, and by at most 0.6% over 200 eV. So the last few eV are probably too low, and the free atom's spin needn't be the real one's."], "free_atoms_in_r²SCAN": {"Te": {"spin": 2, "highest_filled_level_eV": -5.5}, "Ir": {"spin": 3, "highest_filled_level_eV": -5.71}}, "energies_eV": [{"distance_Å": 0.4, "r²SCAN": 8605.8, "LDA": 8583.4, "PBE0": 8600.1, "ωB97M-V": 8605.0, "Hartree–Fock": 8615.4, "ZBL": 9541.8, "Kr–C": 8272.5, "Molière": 10048.9}, {"distance_Å": 0.45, "r²SCAN": 5982.7, "LDA": 5964.1, "PBE0": 5978.8, "ωB97M-V": 5982.9, "Hartree–Fock": 5993.2, "ZBL": 6716.0, "Kr–C": 5746.4, "Molière": 7250.6}, {"distance_Å": 0.5, "r²SCAN": 4305.2, "LDA": 4289.7, "PBE0": 4302.5, "ωB97M-V": 4305.9, "Hartree–Fock": 4315.9, "ZBL": 4835.9, "Kr–C": 4082.8, "Molière": 5310.0}, {"distance_Å": 0.6, "r²SCAN": 2392.0, "LDA": 2379.6, "PBE0": 2390.8, "ωB97M-V": 2393.8, "Hartree–Fock": 2404.5, "ZBL": 2643.2, "Kr–C": 2173.7, "Molière": 2940.1}, {"distance_Å": 0.7, "r²SCAN": 1377.9, "LDA": 1367.7, "PBE0": 1377.1, "ωB97M-V": 1379.4, "Hartree–Fock": 1390.4, "ZBL": 1523.2, "Kr–C": 1220.3, "Molière": 1677.3}, {"distance_Å": 0.8, "r²SCAN": 816.3, "LDA": 808.4, "PBE0": 816.0, "ωB97M-V": 817.7, "Hartree–Fock": 827.0, "ZBL": 913.3, "Kr–C": 711.2, "Molière": 977.3}, {"distance_Å": 0.9, "r²SCAN": 503.3, "LDA": 496.9, "PBE0": 503.1, "ωB97M-V": 504.4, "Hartree–Fock": 512.2, "ZBL": 565.3, "Kr–C": 425.8, "Molière": 578.6}, {"distance_Å": 1.0, "r²SCAN": 318.8, "LDA": 313.3, "PBE0": 318.6, "ωB97M-V": 319.6, "Hartree–Fock": 326.5, "ZBL": 359.4, "Kr–C": 259.9, "Molière": 346.9}, {"distance_Å": 1.1, "r²SCAN": 204.2, "LDA": 199.6, "PBE0": 204.2, "ωB97M-V": 205.0, "Hartree–Fock": 211.2, "ZBL": 234.0, "Kr–C": 160.9, "Molière": 210.0}, {"distance_Å": 1.2, "r²SCAN": 131.7, "LDA": 127.8, "PBE0": 131.8, "ωB97M-V": 132.4, "Hartree–Fock": 137.8, "ZBL": 155.6, "Kr–C": 100.8, "Molière": 128.2}, {"distance_Å": 1.3, "r²SCAN": 84.12, "LDA": 80.81, "PBE0": 84.26, "ωB97M-V": 85.06, "Hartree–Fock": 89.76, "ZBL": 105.5, "Kr–C": 63.67, "Molière": 78.84}, {"distance_Å": 1.4, "r²SCAN": 53.07, "LDA": 49.83, "PBE0": 53.15, "ωB97M-V": 53.83, "Hartree–Fock": 58.56, "ZBL": 72.79, "Kr–C": 40.5, "Molière": 48.76}, {"distance_Å": 1.5, "r²SCAN": 32.36, "LDA": 29.47, "PBE0": 32.46, "ωB97M-V": 33.05, "Hartree–Fock": 37.61, "ZBL": 51.01, "Kr–C": 25.91, "Molière": 30.32}, {"distance_Å": 1.6, "r²SCAN": 18.89, "LDA": 16.27, "PBE0": 19.02, "ωB97M-V": 19.54, "Hartree–Fock": 23.86, "ZBL": 36.26, "Kr–C": 16.66, "Molière": 18.93}, {"distance_Å": 1.8, "r²SCAN": 4.556, "LDA": 2.31, "PBE0": 4.737, "ωB97M-V": 5.173, "Hartree–Fock": 8.6, "ZBL": 18.98, "Kr–C": 6.969, "Molière": 7.465}, {"distance_Å": 2.0, "r²SCAN": -1.266, "LDA": -3.07, "PBE0": -1.012, "ωB97M-V": -0.636, "Hartree–Fock": 2.18, "ZBL": 10.33, "Kr–C": 2.953, "Molière": 2.981}, {"distance_Å": 2.2, "r²SCAN": -3.437, "LDA": -4.789, "PBE0": -3.154, "ωB97M-V": -2.78, "Hartree–Fock": -0.119, "ZBL": 5.78, "Kr–C": 1.264, "Molière": 1.202}], "closest_approach": {"about": "The turning point of a head-on collision with that energy in the centre-of-mass frame, by interpolating each method's energies.", "values": [{"energy_eV": 1, "distance_Å": {"r²SCAN": 1.898, "LDA": 1.834, "PBE0": 1.906, "ωB97M-V": 1.921, "Hartree–Fock": 2.062, "ZBL": 2.846, "Kr–C": 2.256, "Molière": 2.241}, "formulas'_errors_in_%_of_r²SCAN's_distance": {"ZBL": 49.9, "Kr–C": 18.8, "Molière": 18.0}, "of_the_methods_but_Hartree–Fock": {"spread_in_%_of_r²SCAN's_distance": 4.6, "against_ZBL": "all stop the atoms closer together"}}, {"energy_eV": 3, "distance_Å": {"r²SCAN": 1.838, "LDA": 1.784, "PBE0": 1.844, "ωB97M-V": 1.855, "Hartree–Fock": 1.964, "ZBL": 2.435, "Kr–C": 1.996, "Molière": 1.999}, "formulas'_errors_in_%_of_r²SCAN's_distance": {"ZBL": 32.5, "Kr–C": 8.6, "Molière": 8.7}, "of_the_methods_but_Hartree–Fock": {"spread_in_%_of_r²SCAN's_distance": 3.9, "against_ZBL": "all stop the atoms closer together"}}, {"energy_eV": 10, "distance_Å": {"r²SCAN": 1.702, "LDA": 1.668, "PBE0": 1.704, "ωB97M-V": 1.711, "Hartree–Fock": 1.773, "ZBL": 2.011, "Kr–C": 1.717, "Molière": 1.737}, "formulas'_errors_in_%_of_r²SCAN's_distance": {"ZBL": 18.2, "Kr–C": 0.9, "Molière": 2.1}, "of_the_methods_but_Hartree–Fock": {"spread_in_%_of_r²SCAN's_distance": 2.5, "against_ZBL": "all stop the atoms closer together"}}, {"energy_eV": 30, "distance_Å": {"r²SCAN": 1.515, "LDA": 1.497, "PBE0": 1.515, "ωB97M-V": 1.519, "Hartree–Fock": 1.551, "ZBL": 1.657, "Kr–C": 1.467, "Molière": 1.502}, "formulas'_errors_in_%_of_r²SCAN's_distance": {"ZBL": 9.4, "Kr–C": -3.1, "Molière": -0.8}, "of_the_methods_but_Hartree–Fock": {"spread_in_%_of_r²SCAN's_distance": 1.5, "against_ZBL": "all stop the atoms closer together"}}, {"energy_eV": 100, "distance_Å": {"r²SCAN": 1.262, "LDA": 1.254, "PBE0": 1.262, "ωB97M-V": 1.264, "Hartree–Fock": 1.275, "ZBL": 1.314, "Kr–C": 1.202, "Molière": 1.251}, "formulas'_errors_in_%_of_r²SCAN's_distance": {"ZBL": 4.2, "Kr–C": -4.8, "Molière": -0.9}, "of_the_methods_but_Hartree–Fock": {"spread_in_%_of_r²SCAN's_distance": 0.8, "against_ZBL": "all stop the atoms closer together"}}, {"energy_eV": 300, "distance_Å": {"r²SCAN": 1.014, "LDA": 1.01, "PBE0": 1.013, "ωB97M-V": 1.014, "Hartree–Fock": 1.019, "ZBL": 1.041, "Kr–C": 0.971, "Molière": 1.029}, "formulas'_errors_in_%_of_r²SCAN's_distance": {"ZBL": 2.8, "Kr–C": -4.2, "Molière": 1.5}, "of_the_methods_but_Hartree–Fock": {"spread_in_%_of_r²SCAN's_distance": 0.5, "against_ZBL": "all stop the atoms closer together"}}, {"energy_eV": 1000, "distance_Å": {"r²SCAN": 0.76, "LDA": 0.759, "PBE0": 0.76, "ωB97M-V": 0.761, "Hartree–Fock": 0.763, "ZBL": 0.782, "Kr–C": 0.736, "Molière": 0.796}, "formulas'_errors_in_%_of_r²SCAN's_distance": {"ZBL": 2.8, "Kr–C": -3.2, "Molière": 4.6}, "of_the_methods_but_Hartree–Fock": {"spread_in_%_of_r²SCAN's_distance": 0.3, "against_ZBL": "all stop the atoms closer together"}}, {"energy_eV": 3000, "distance_Å": {"r²SCAN": 0.56, "LDA": 0.559, "PBE0": 0.56, "ωB97M-V": 0.56, "Hartree–Fock": 0.561, "ZBL": 0.578, "Kr–C": 0.548, "Molière": 0.596}, "formulas'_errors_in_%_of_r²SCAN's_distance": {"ZBL": 3.2, "Kr–C": -2.2, "Molière": 6.5}, "of_the_methods_but_Hartree–Fock": {"spread_in_%_of_r²SCAN's_distance": 0.2, "against_ZBL": "all stop the atoms closer together"}}]}, "momentum_transfer_cross_section": {"about": "The classical scattering integral of 1 − cos θ over the impact area, at that energy in the centre-of-mass frame, by our own quadrature. A calculated curve counts only where it's positive, so the pair's attraction is left out. The nuclear stopping is the energy that the moving atom loses to one at rest, integrated over the impact area, and so is that area times half its loss in a head-on collision. It's for the elements' mean masses, and leaves out electronic stopping.", "values": [{"energy_eV": 100, "area_Å²": {"r²SCAN": 5.67, "LDA": 5.59, "PBE0": 5.67, "ωB97M-V": 5.69, "Hartree–Fock": 5.81, "ZBL": 6.22, "Kr–C": 5.11, "Molière": 5.47}, "formulas'_errors_in_%_of_r²SCAN's_area": {"ZBL": 9.6, "Kr–C": -10.0, "Molière": -3.6}, "nuclear_stopping": {"Te on Ir": {"energy_in_the_laboratory_eV": 166, "eV_Å²": {"r²SCAN": 453.0, "ZBL": 496.0}}, "Ir on Te": {"energy_in_the_laboratory_eV": 251, "eV_Å²": {"r²SCAN": 682.0, "ZBL": 747.0}}}}, {"energy_eV": 300, "area_Å²": {"r²SCAN": 3.78, "LDA": 3.75, "PBE0": 3.78, "ωB97M-V": 3.79, "Hartree–Fock": 3.82, "ZBL": 3.97, "Kr–C": 3.41, "Molière": 3.78}, "formulas'_errors_in_%_of_r²SCAN's_area": {"ZBL": 4.9, "Kr–C": -9.7, "Molière": 0.0}, "nuclear_stopping": {"Te on Ir": {"energy_in_the_laboratory_eV": 499, "eV_Å²": {"r²SCAN": 905.0, "ZBL": 950.0}}, "Ir on Te": {"energy_in_the_laboratory_eV": 752, "eV_Å²": {"r²SCAN": 1360.0, "ZBL": 1430.0}}}}, {"energy_eV": 1000, "area_Å²": {"r²SCAN": 2.19, "LDA": 2.18, "PBE0": 2.19, "ωB97M-V": 2.19, "Hartree–Fock": 2.2, "ZBL": 2.3, "Kr–C": 2.03, "Molière": 2.34}, "formulas'_errors_in_%_of_r²SCAN's_area": {"ZBL": 5.0, "Kr–C": -7.2, "Molière": 7.0}, "nuclear_stopping": {"Te on Ir": {"energy_in_the_laboratory_eV": 1664, "eV_Å²": {"r²SCAN": 1750.0, "ZBL": 1830.0}}, "Ir on Te": {"energy_in_the_laboratory_eV": 2506, "eV_Å²": {"r²SCAN": 2630.0, "ZBL": 2760.0}}}}, {"energy_eV": 3000, "area_Å²": {"r²SCAN": 1.23, "LDA": 1.23, "PBE0": 1.23, "ωB97M-V": 1.23, "Hartree–Fock": 1.24, "ZBL": 1.3, "Kr–C": 1.16, "Molière": 1.38}, "formulas'_errors_in_%_of_r²SCAN's_area": {"ZBL": 5.5, "Kr–C": -5.6, "Molière": 11.7}, "nuclear_stopping": {"Te on Ir": {"energy_in_the_laboratory_eV": 4991, "eV_Å²": {"r²SCAN": 2950.0, "ZBL": 3110.0}}, "Ir on Te": {"energy_in_the_laboratory_eV": 7519, "eV_Å²": {"r²SCAN": 4440.0, "ZBL": 4690.0}}}}]}, "electronic_states": {"about": "In r²SCAN. The screening is the energy as a share of the bare nuclei's repulsion. The spin is the excess of electrons with one spin over those with the other, or 2S. Where S² is well over S(S + 1), the determinant mixes several spin states, and its spin needn't be the true ground state's. Other methods' spins are given where their lowest configuration's differs. A dipole is positive if the second atom's end is. The next configuration's energy is over the lowest's, and is given only where one that was run lies within 1 eV. It has to differ in its numbers of σ, π, δ or φ electrons, or of doubly filled orbitals.", "values": [{"distance_Å": 0.4, "screening": 0.0597, "electrons": "45 σ, 52 π, 24 δ, 8 φ", "spin": 1, "S²": 0.76, "highest_filled_level_eV": -2.86, "dipole_D": 0.39, "next_configuration_eV": 0.34, "starts_tried": 8}, {"distance_Å": 0.45, "screening": 0.0467, "electrons": "45 σ, 52 π, 24 δ, 8 φ", "spin": 1, "S²": 0.75, "highest_filled_level_eV": -5.81, "dipole_D": 0.51, "starts_tried": 10}, {"distance_Å": 0.5, "screening": 0.0373, "electrons": "46 σ, 52 π, 24 δ, 7 φ", "spin": 1, "S²": 0.75, "highest_filled_level_eV": -6.73, "dipole_D": 1.25, "next_configuration_eV": 0.75, "starts_tried": 10}, {"distance_Å": 0.6, "screening": 0.0249, "electrons": "46 σ, 53 π, 24 δ, 6 φ", "spin": 1, "S²": 1.45, "highest_filled_level_eV": -2.21, "dipole_D": -1.87, "spin_in_other_methods": {"PBE0": 3, "Hartree–Fock": 3}, "next_configuration_eV": 0.45, "starts_tried": 22}, {"distance_Å": 0.7, "screening": 0.0167, "electrons": "46 σ, 55 π, 24 δ, 4 φ", "spin": 1, "S²": 0.76, "highest_filled_level_eV": -3.15, "dipole_D": -3.79, "next_configuration_eV": 0.75, "starts_tried": 17}, {"distance_Å": 0.8, "screening": 0.0113, "electrons": "46 σ, 55 π, 24 δ, 4 φ", "spin": 1, "S²": 0.76, "highest_filled_level_eV": -3.94, "dipole_D": -3.81, "starts_tried": 8}, {"distance_Å": 0.9, "screening": 0.00786, "electrons": "46 σ, 55 π, 24 δ, 4 φ", "spin": 1, "S²": 0.75, "highest_filled_level_eV": -4.86, "dipole_D": -3.41, "starts_tried": 6}, {"distance_Å": 1.0, "screening": 0.00553, "electrons": "46 σ, 55 π, 24 δ, 4 φ", "spin": 1, "S²": 0.75, "highest_filled_level_eV": -5.19, "dipole_D": -2.44, "starts_tried": 6}, {"distance_Å": 1.1, "screening": 0.0039, "electrons": "46 σ, 55 π, 24 δ, 4 φ", "spin": 1, "S²": 0.76, "highest_filled_level_eV": -4.98, "dipole_D": -1.39, "starts_tried": 11}, {"distance_Å": 1.2, "screening": 0.00274, "electrons": "46 σ, 55 π, 24 δ, 4 φ", "spin": 1, "S²": 0.76, "highest_filled_level_eV": -4.63, "dipole_D": -0.7, "next_configuration_eV": 0.03, "starts_tried": 34}, {"distance_Å": 1.3, "screening": 0.0019, "electrons": "47 σ, 54 π, 24 δ, 4 φ", "spin": 3, "S²": 3.76, "highest_filled_level_eV": -5.11, "dipole_D": -1.38, "next_configuration_eV": 0.89, "starts_tried": 36}, {"distance_Å": 1.4, "screening": 0.00129, "electrons": "48 σ, 53 π, 24 δ, 4 φ", "spin": 1, "S²": 0.76, "highest_filled_level_eV": -4.57, "dipole_D": -0.76, "spin_in_other_methods": {"Hartree–Fock": 3}, "next_configuration_eV": 0.52, "starts_tried": 32}, {"distance_Å": 1.5, "screening": 0.000842, "electrons": "48 σ, 53 π, 24 δ, 4 φ", "spin": 1, "S²": 0.76, "highest_filled_level_eV": -4.45, "dipole_D": -0.44, "starts_tried": 31}, {"distance_Å": 1.6, "screening": 0.000524, "electrons": "48 σ, 53 π, 24 δ, 4 φ", "spin": 1, "S²": 0.76, "highest_filled_level_eV": -4.44, "dipole_D": -0.27, "starts_tried": 31}, {"distance_Å": 1.8, "screening": 0.000142, "electrons": "48 σ, 53 π, 24 δ, 4 φ", "spin": 1, "S²": 0.76, "highest_filled_level_eV": -4.63, "dipole_D": -0.18, "spin_in_other_methods": {"Hartree–Fock": 3}, "next_configuration_eV": 0.4, "starts_tried": 35}, {"distance_Å": 2.0, "screening": -4.39e-05, "electrons": "48 σ, 54 π, 23 δ, 4 φ", "spin": 3, "S²": 3.78, "highest_filled_level_eV": -5.36, "dipole_D": 0.91, "spin_in_other_methods": {"LDA": 1}, "next_configuration_eV": 0.2, "starts_tried": 38}, {"distance_Å": 2.2, "screening": -0.000131, "electrons": "48 σ, 54 π, 23 δ, 4 φ", "spin": 3, "S²": 3.79, "highest_filled_level_eV": -5.59, "dipole_D": 0.99, "next_configuration_eV": 0.62, "starts_tried": 38}]}, "convergence_with_the_basis": [{"distance_Å": 0.6, "r²SCAN_eV": {"double_zeta": 2427.5, "triple_zeta": 2392.0, "quadruple_zeta": 2381.7}, "triple_over_quadruple_in_%": 0.4}, {"distance_Å": 1.0, "r²SCAN_eV": {"double_zeta": 324.7, "triple_zeta": 318.8, "quadruple_zeta": 316.8}, "triple_over_quadruple_in_%": 0.6}, {"distance_Å": 1.5, "r²SCAN_eV": {"double_zeta": 33.06, "triple_zeta": 32.36, "quadruple_zeta": 32.12}, "triple_over_quadruple_in_%": 0.7}, {"distance_Å": 1.8, "r²SCAN_eV": {"double_zeta": 4.809, "triple_zeta": 4.556, "quadruple_zeta": 4.462}, "triple_over_quadruple_in_%": 2.1}], "against_VASP": {"about": "How close VASP's PAW files can come. These are other runs than those above: r²SCAN without spin and with Fermi smearing of 0.3 eV, for the pair and its atoms, so that both codes treat spin and occupations alike. The values are free energies. VASP had its PBE-made files, a cubic box of 11 Å and the stated cutoff. Its error is against PySCF with all electrons, and includes those of its frozen cores, its overlapping spheres, its cutoff and its box, and that of PySCF's basis. The box's reached 3.5% in tests with Cs, at 3 eV. VASP's error is given as a percentage only where the all-electron repulsion is over 3 eV. A null is a run that didn't converge or finish, as VASP's may not where its spheres overlap far.", "values": [{"distance_Å": 1.1, "all_electrons_eV": 203.2, "VASP_eV": {"Te and Ir at 400 eV": 69.25, "Te_sv_GW and Ir_sv_GW at 900 eV": 227.9}, "error_in_%": {"Te and Ir at 400 eV": -65.9, "Te_sv_GW and Ir_sv_GW at 900 eV": 12.2}}, {"distance_Å": 1.2, "all_electrons_eV": 130.6, "VASP_eV": {"Te and Ir at 400 eV": 53.22, "Te_sv_GW and Ir_sv_GW at 900 eV": 141.9}, "error_in_%": {"Te and Ir at 400 eV": -59.3, "Te_sv_GW and Ir_sv_GW at 900 eV": 8.6}}, {"distance_Å": 1.3, "all_electrons_eV": 83.53, "VASP_eV": {"Te and Ir at 400 eV": 41.02, "Te_sv_GW and Ir_sv_GW at 900 eV": 88.15}, "error_in_%": {"Te and Ir at 400 eV": -50.9, "Te_sv_GW and Ir_sv_GW at 900 eV": 5.5}}, {"distance_Å": 1.4, "all_electrons_eV": 52.01, "VASP_eV": {"Te and Ir at 400 eV": 30.64, "Te_sv_GW and Ir_sv_GW at 900 eV": 53.89}, "error_in_%": {"Te and Ir at 400 eV": -41.1, "Te_sv_GW and Ir_sv_GW at 900 eV": 3.6}}, {"distance_Å": 1.5, "all_electrons_eV": 31.31, "VASP_eV": {"Te and Ir at 400 eV": 21.24, "Te_sv_GW and Ir_sv_GW at 900 eV": 32.0}, "error_in_%": {"Te and Ir at 400 eV": -32.2, "Te_sv_GW and Ir_sv_GW at 900 eV": 2.2}}, {"distance_Å": 1.6, "all_electrons_eV": 17.84, "VASP_eV": {"Te and Ir at 400 eV": 13.3, "Te_sv_GW and Ir_sv_GW at 900 eV": 18.03}, "error_in_%": {"Te and Ir at 400 eV": -25.4, "Te_sv_GW and Ir_sv_GW at 900 eV": 1.0}}, {"distance_Å": 1.8, "all_electrons_eV": 3.478, "VASP_eV": {"Te and Ir at 400 eV": 2.638, "Te_sv_GW and Ir_sv_GW at 900 eV": 3.426}, "error_in_%": {"Te and Ir at 400 eV": -24.2, "Te_sv_GW and Ir_sv_GW at 900 eV": -1.5}}, {"distance_Å": 2.0, "all_electrons_eV": -2.252, "VASP_eV": {"Te and Ir at 400 eV": -2.405, "Te_sv_GW and Ir_sv_GW at 900 eV": -2.3}}, {"distance_Å": 2.2, "all_electrons_eV": -4.151, "VASP_eV": {"Te and Ir at 400 eV": -4.177, "Te_sv_GW and Ir_sv_GW at 900 eV": -4.172}}, {"distance_Å": 2.4, "all_electrons_eV": -4.375, "VASP_eV": {"Te and Ir at 400 eV": -4.366, "Te_sv_GW and Ir_sv_GW at 900 eV": -4.377}}]}, "notes_on_the_results": {"doubts": ["It has no MP2 or CCSD(T), since these atoms' levels have no common gap under which to freeze their cores and leave few enough electrons."]}, "run_times": ["a free atom's levels in PySCF, in r²SCAN and then Hartree–Fock, to choose its frozen core, 2 runs (1 atoms): 5 to 10 s each on 16 vCPUs (AMD EPYC).", "all-electron runs of a free atom in PySCF: a search of its configurations in r²SCAN, and then LDA, PBE0, ωB97M-V, Hartree–Fock, 2 runs (1 atoms): 21 to 307 s each on 16 vCPUs (AMD EPYC).", "all-electron runs of the pair at each distance in PySCF: a search of its configurations in r²SCAN, and then LDA, PBE0, ωB97M-V, Hartree–Fock (2 atoms): 10,228 s on 32 vCPUs (AMD EPYC).", "a search of the pair's configurations, in all-electron Hartree–Fock in PySCF (2 atoms): 3,950 s on 32 vCPUs (Intel Xeon).", "all-electron runs of a free atom in PySCF, from each high-spin filling of its s and d orbitals: r²SCAN, LDA, PBE0, ωB97M-V, Hartree–Fock (1 atoms): 792 s on 16 vCPUs (Intel Xeon).", "all-electron r²SCAN single points without spin in PySCF, of the pair and its atoms (2 atoms): 272 s on 16 vCPUs (AMD EPYC)."]}